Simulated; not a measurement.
{"series": "cyclo[C(CH2CH3)(SiCl2)CHCHCHCH]* → (EtCp)* + SiCl2* (EtCp is ethylcyclopentadienyl, C7H9), on the clean faces of conductors", "what_changes": "the face", "about": "These values are gathered from the members' own records, and the series may have further members that aren't given here. A pair of members is compared in the methods that have both. The methods disagree on it if two put it in opposite orders, each by more than any stated margin, and it's otherwise too close to tell if one is within that margin. Signs are counted likewise. A percentage is null where the mean size is within the margin. Agreement between methods doesn't show that they're right.", "quantities": [{"quantity": "the reaction's energy, in eV", "methods_and_checks": ["Plane-wave PAW DFT. rev-vdW-DF2 made the structures and vibrations, from starts that learned potentials proposed, and r²SCAN+rVV10, optB88-vdW and RPBE are single points on those structures. optB88-vdW is close kin to rev-vdW-DF2, so their agreement shows little, and RPBE has no dispersion, so it binds large fragments too weakly. A star marks what is adsorbed. Each fragment is alone in its cell on a clean face, where a film that grows is crowded and rough. Energies are electronic, with no zero-point energy unless they say so. Against 9 binding energies of H, O and small molecules on Ru, Rh and Ir, derived from measurements, the mean absolute error was 0.33 eV (29% of the mean size) in rev-vdW-DF2, 0.49 (43%) in r²SCAN+rVV10, 0.33 (29%) in optB88-vdW and 0.29 (25%) in RPBE. In rev-vdW-DF2, all of them were too strong. RPBE's error is mostly that of NH₃ and two alkanes, which it binds too weakly or not at all. In rev-vdW-DF2, 7 differences between them of over 0.2 eV (0.61 on average) were 25% off, and 100% had the right sign. So rev-vdW-DF2 missed our pass mark (0.2 eV and 25%, with differences under 50% off and 85% right in sign). Trends between faces are barely tested. No measured case had a halogen, a precursor or a large ligand, or was on Mo or a compound."], "members": [{"member": "CoSi₂(110)", "rev-vdW-DF2": 0.1, "r²SCAN+rVV10": 0.12, "optB88-vdW": 0.05, "RPBE": -0.23}, {"member": "CoSi₂(111)", "rev-vdW-DF2": -0.21, "r²SCAN+rVV10": -0.22, "optB88-vdW": -0.26, "RPBE": -0.61}, {"member": "CsCl-type RuSi(110)", "rev-vdW-DF2": 0.01, "r²SCAN+rVV10": 0.05, "optB88-vdW": 0.02, "RPBE": -0.13}, {"member": "IrSi(011)", "rev-vdW-DF2": 0.16, "r²SCAN+rVV10": 0.15, "optB88-vdW": 0.1, "RPBE": -0.31}, {"member": "NiSi(010)", "rev-vdW-DF2": -0.28, "r²SCAN+rVV10": -0.53, "optB88-vdW": -0.26, "RPBE": -0.33}, {"member": "NiSi(111)", "rev-vdW-DF2": -0.6, "r²SCAN+rVV10": -0.73, "optB88-vdW": -0.57, "RPBE": -0.59}, {"member": "NiSi₂(111)", "rev-vdW-DF2": 0.11, "r²SCAN+rVV10": 0.29, "optB88-vdW": 0.08, "RPBE": -0.29}, {"member": "δ-Ni₂Si(100)", "rev-vdW-DF2": -0.12, "r²SCAN+rVV10": -0.22, "optB88-vdW": -0.05, "RPBE": -0.15}], "agreement": {"margin": 0.05, "all methods but RPBE": {"on_each_member's_sign": {"agree": 5, "disagree": 0, "too_close_to_tell": 3}, "on_each_pair's_order": {"agree": 22, "disagree": 0, "too_close_to_tell": 6}}, "all methods": {"on_each_member's_sign": {"agree": 3, "disagree": 3, "too_close_to_tell": 2}, "on_each_pair's_order": {"agree": 13, "disagree": 9, "too_close_to_tell": 6}}, "r²SCAN+rVV10 against rev-vdW-DF2": {"on_each_member's_sign": {"agree": 7, "disagree": 0, "too_close_to_tell": 1}, "on_each_pair's_order": {"agree": 24, "disagree": 0, "too_close_to_tell": 4}, "mean_difference": -0.0325, "mean_absolute_difference_as_percent_of_the_mean_size": 46.5, "mean_absolute_difference_in_changes_between_members_as_percent_of_their_mean_size": 50.7}, "optB88-vdW against rev-vdW-DF2": {"on_each_member's_sign": {"agree": 5, "disagree": 0, "too_close_to_tell": 3}, "on_each_pair's_order": {"agree": 23, "disagree": 0, "too_close_to_tell": 5}, "mean_difference": -0.0075, "mean_absolute_difference_as_percent_of_the_mean_size": 20.1, "mean_absolute_difference_in_changes_between_members_as_percent_of_their_mean_size": 18.7}, "RPBE against rev-vdW-DF2": {"on_each_member's_sign": {"agree": 4, "disagree": 3, "too_close_to_tell": 1}, "on_each_pair's_order": {"agree": 14, "disagree": 8, "too_close_to_tell": 6}, "mean_difference": -0.226, "mean_absolute_difference_as_percent_of_the_mean_size": 115.1, "mean_absolute_difference_in_changes_between_members_as_percent_of_their_mean_size": 77.4}}}, {"quantity": "the barrier, as the rise from the reactants to the highest of them, the top and the products, in eV", "methods_and_checks": ["Plane-wave PAW DFT. rev-vdW-DF2 made the structures and vibrations, from starts that learned potentials proposed, and r²SCAN+rVV10, optB88-vdW and RPBE are single points on those structures. optB88-vdW is close kin to rev-vdW-DF2, so their agreement shows little, and RPBE has no dispersion, so it binds large fragments too weakly. A star marks what is adsorbed. Each fragment is alone in its cell on a clean face, where a film that grows is crowded and rough. Energies are electronic, with no zero-point energy unless they say so. Against 15 barriers of small molecules on Ru, Rh, Ir and NiAl, derived from measurements (three are those of functionals that match molecular beams, one of them RPBE), the mean absolute error was 0.41 eV (46% of the mean size) in rev-vdW-DF2, 0.50 (55%) in r²SCAN+rVV10, 0.35 (39%) in optB88-vdW and 0.16 (18%) in RPBE. On average rev-vdW-DF2 put the 7 from the gas 0.56 eV (77%) too low, the 5 splittings on the surface 0.29 eV (31%) too low and the 3 recombinations 0.28 eV (22%) too high. In rev-vdW-DF2, 29 differences between them of over 0.2 eV (0.87 on average) were 58% off, and 86% had the right sign. So rev-vdW-DF2 missed our pass mark (0.2 eV and 25%, with differences under 50% off and 85% right in sign). RPBE met it. Trends between faces are barely tested. No measured case had a halogen, a precursor or a large ligand, or was on Mo or a silicide."], "members": [{"member": "CoSi₂(110)", "rev-vdW-DF2": 0.72, "r²SCAN+rVV10": 0.83, "optB88-vdW": 0.66, "RPBE": 0.53}, {"member": "CoSi₂(111)", "rev-vdW-DF2": 0.76, "r²SCAN+rVV10": 0.9, "optB88-vdW": 0.67, "RPBE": 0.48}, {"member": "CsCl-type RuSi(110)", "rev-vdW-DF2": 1.11, "r²SCAN+rVV10": 1.23, "optB88-vdW": 1.03, "RPBE": 0.86}, {"member": "IrSi(011)", "rev-vdW-DF2": 1.02, "r²SCAN+rVV10": 1.1, "optB88-vdW": 1.04, "RPBE": 0.84}, {"member": "NiSi(010)", "rev-vdW-DF2": 1.14, "r²SCAN+rVV10": 1.17, "optB88-vdW": 1.15, "RPBE": 1.06}, {"member": "NiSi(111)", "r²SCAN+rVV10": 1.77, "optB88-vdW": 1.63, "RPBE": 1.62}, {"member": "NiSi₂(111)", "rev-vdW-DF2": 1.37, "r²SCAN+rVV10": 1.62, "optB88-vdW": 1.44, "RPBE": 1.45}, {"member": "δ-Ni₂Si(100)", "rev-vdW-DF2": 1.32, "r²SCAN+rVV10": 1.48, "optB88-vdW": 1.22, "RPBE": 0.98}]}]}